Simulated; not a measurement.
{"formula": "NaBiSnS3", "space_group": "P2_1/m", "property": "band gap", "method": {"name": "HSE06, without phonons or spin–orbit coupling, but for the values that name the coupling", "program": "dft", "known_error": "In our tests on 56 compounds of Tl, Pb or Bi, HSE06 without spin–orbit coupling missed the measured gap by 0.5 eV on average, and was usually too wide."}, "notes": ["HSE06's band edges were sought on its k-mesh, at points where the ground state's bands lie at or near their edges, and where its own levels pointed to a narrower gap. So a place that symmetry doesn't fix is usually taken from those bands, and is only rough.", "The change that spin–orbit coupling makes to the gap is from HSE06 made self-consistent with it.", "In our tests on 16 gaps under 4 eV, HSE06 with the coupling was 0.2 eV narrower than measured on average, and it can be 1 eV narrower in an ionic crystal.", "Coordinates of k are in the reciprocal axes of the conventional cell."], "structure": {"cell": {"a": 6.852, "b": 3.938, "c": 11.501, "beta": 104.08}, "sites": [["Na", "2e", 0.0636, 0.25, 0.1662], ["Bi", "2e", 0.5544, 0.25, 0.15], ["Sn", "2e", 0.3168, 0.25, 0.5465], ["S", "2e", 0.2309, 0.25, 0.9476], ["S", "2e", 0.6275, 0.25, 0.7402], ["S", "2e", 0.8591, 0.25, 0.367]], "relaxed_in": "r²SCAN+rVV10", "starting_structure": "a calculated one from the Alexandria database"}, "values": {"band_gap_eV": 1.86, "gap_type": "indirect", "valence_top_at": "near k = (0.17, 0.03, 0.06)", "conduction_bottom_at": "zone-boundary point k = (0, 0, 0.5)", "least_direct_gap_eV": 2.02, "least_direct_gap_at": "near k = (0.2, 0, 0.17)", "band_gap_with_spin_orbit_eV": 1.45, "least_direct_gap_with_spin_orbit_eV": 1.56}, "ground_state": {"method": "r²SCAN+rVV10", "program": "dft", "energy_above_hull_meV_per_atom": 55, "band_gap_eV": 1.56, "band_gap_with_spin_orbit_eV": 1.17, "magnetic_order": "none"}, "notes_on_the_results": {"notes": ["At their nearest, the two edges' k-points lie 0.27 Å⁻¹ apart."]}, "run_times": {"this_property": ["HSE06 single point with band energies, 2 runs (12 atoms): 9 s (18 k-points, bands at 5 k-points) and 12 s (32 k-points, bands at 6 k-points) on 16 vCPUs (AMD EPYC).", "HSE06+SOC single point with band energies (12 atoms, 18 k-points, bands at 5 k-points): 3.1 min on 16 vCPUs (Intel Xeon).", "Together these used 55 vCPU-minutes."]}}